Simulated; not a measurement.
{"formula": "MgHgSeS", "space_group": "R3m", "property": "Bader charges", "method": {"name": "r²SCAN+rVV10, with Bader's analysis of the density", "program": "our DFT code", "known_error": "In our tests on over 100 crystals, our DFT code's and VASP's mean charges of an element differed by 0.01 e in the median, and by about 0.3 e at most, in perchlorates, where our DFT code's match a calculation with all the electrons."}, "notes": ["A Bader charge is not an oxidation state: in a salt it's usually smaller, and in an alloy it also counts how the atoms share the space.", "Our own script averages the atoms' charges, and gives any maximum of the density on a bond between two like atoms of a non-metal or metalloid to those atoms.", "The values leave out spin–orbit coupling.", "The remaining notes are on the crystal's structure and ground state.", "Without spin–orbit coupling, a narrow gap in r²SCAN+rVV10 of a compound of Sb, Te, Hg or Tl can be too wide as well as too narrow."], "structure": {"cell": {"a": 4.172, "c": 20.421}, "sites": [["Mg", "3a", 0, 0, 0], ["Hg", "3a", 0, 0, 0.4888], ["Se", "3a", 0, 0, 0.8739], ["S", "3a", 0, 0, 0.3639]], "relaxed_in": "r²SCAN+rVV10", "starting_structure": "a calculated one from the Alexandria database"}, "values": {"mean_charges_e": {"Mg": 1.67, "Hg": 0.45, "Se": -0.74, "S": -1.38}, "mean_basin_volumes_Å3": {"Mg": 6.8, "Hg": 25.8, "Se": 32.5, "S": 37.6}}, "ground_state": {"method": "r²SCAN+rVV10", "program": "our DFT code", "energy_above_hull_meV_per_atom": 99, "magnetic_order": "none"}, "run_times": {"this_property": ["Our DFT code, r²SCAN+rVV10 single point with Bader charges (4 atoms, 392 k-points): 13 s on 4 vCPUs (AMD EPYC)."]}}